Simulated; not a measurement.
{"formula": "CsLiHgTe2", "space_group": "I-4m2", "property": "point defect", "of": {"defect": "interstitial Te"}, "method": {"name": "r²SCAN+rVV10 supercell at one k-point, searched from several starting structures in PBEsol, corrected for its size, and set against HSE06's band edges", "program": "VASP 6.6.1, with our DFT code for the band edges and the permittivity, and pydefect 0.10.1 for the correction"}, "notes": ["Charges from +4 to −2 were calculated, in a supercell of 50 atoms whose images lie 10.7 Å apart. There, at one mean-value k-point, away from Γ, VASP relaxed 25 defect structures with PBEsol, and then, with r²SCAN+rVV10, the best at each charge that the defect held. A relaxation stops, often at its first step in the second functional, once it is predicted to gain under 4 meV more in the first or 8 meV in the second, and that gain is counted. One that runs out of steps may have up to 50 meV left. The size correction (after Kumagai and Oba) uses a static permittivity of 10.1 to 13.8 by axis.", "The remaining notes are on the crystal's structure and ground state.", "Without spin–orbit coupling, a narrow gap in r²SCAN+rVV10 of a compound of Sb, Te, Hg or Tl can be too wide as well as too narrow.", "With spin–orbit coupling a gap in r²SCAN+rVV10 is usually too narrow, so it needn't be nearer the real one than the gap without."], "caution": "Some of these results are doubtful; see the notes after them.", "values": {"host_band_gap_eV": 1.5, "stable_charges": [2, 1, 0], "transition_levels": [{"charges": "+2/+1", "above_valence_band_eV": 0.13, "below_conduction_band_eV": 1.37}, {"charges": "+1/0", "above_valence_band_eV": 0.35, "below_conduction_band_eV": 1.15}], "formation_energy_with_fermi_level_at_valence_band_top_eV": {"+4": 1.95, "+3": 1.51, "+2": 1.04, "+1": 1.18, "0": 1.53, "-1": 3.52, "-2": 5.23}, "formation_energy_with_fermi_level_in_mid_gap_eV": 1.53, "growth_for_these_energies": {"favours_the_defect": "most", "chemical_potentials_from_elements_at_0_K_eV": {"Te": 0.0}, "in_equilibrium_with": ["elemental Te"]}, "opposite_growth": {"chemical_potentials_from_elements_at_0_K_eV": {"Te": -0.8}, "in_equilibrium_with": ["elemental Hg", "solid CsLiTe (structure by analogy)"], "adds_to_formation_energy_eV": 0.8}, "unpaired_electrons": {"+2": 0, "+1": 1, "0": 0}, "capture_of_a_carrier": {"charge_before": 1, "captures": "electron", "zero_phonon_line_eV": 1.15, "relaxation_energy_eV": 0.46, "mean_phonon_energy_meV": 15, "huang_rhys_factor": 30.6, "classical_barrier_to_nonradiative_capture_eV": 0.25, "emission_peak_if_radiative_eV": 0.69, "emission_width_at_300_K_eV": 0.37}}, "structure": {"cell": {"a": 4.621, "c": 15.528}, "sites": [["Cs", "2a", 0, 0, 0], ["Li", "2c", 0, 0.5, 0.25], ["Hg", "2d", 0, 0.5, 0.75], ["Te", "4e", 0, 0, 0.3593]], "relaxed_in": "r²SCAN+rVV10", "starting_structure": "a guess, made by putting other elements into another crystal's structure, and relaxing or resizing it with learned potentials"}, "ground_state": {"method": "r²SCAN+rVV10", "program": "our DFT code", "energy_above_hull_meV_per_atom": 0, "magnetic_order": "none"}, "notes_on_the_results": {"notes": ["Aligned by the mean electrostatic potential, HSE06's valence-band top lies 0.23 eV below r²SCAN+rVV10's, and its conduction-band bottom 0.17 eV above r²SCAN+rVV10's, whose gap is 1.10 eV with the supercell's settings. These values leave out spin–orbit coupling, which narrows the ground state's gap by 0.22 eV. Unless it is said below, a deep level stays put while those edges move, so its depth changes by that edge's shift.", "No negative state was found to be stable in the gap (though the crossing (0/−1) lies only 0.50 eV inside the conduction band).", "At a charge of 0, it has 2 Te at 2.84 to 2.97 Å, and one Te atom has moved 0.9 Å away from it. At a charge of +1, with one unpaired electron and 76% of the atoms' spin on three Te, it has 2 Te at 2.81 to 2.92 Å and 1 Cs at 3.40 Å, and one Te atom has moved 0.8 Å away from it. At a charge of +2, it has 2 Te at 2.73 to 2.82 Å, and 2 Cs atoms have moved 0.9 Å away from it.", "At a charge of −2 it or the atoms near it can rearrange, but the best such structure that was found misses being stable by 0.70 eV where it comes nearest: it has 2 Te at 2.80 to 3.14 Å, 2 Li at 2.90 to 2.94 Å and 1 Hg at 3.27 Å, and one Hg atom has moved 2.0 Å away from it.", "At a charge of +1 the defect can capture an electron from the conduction-band bottom, which frees 1.15 eV. The atoms then move, by 8.1 amu^½ Å in mass-weighted distance, and give 0.46 eV to phonons, so the emission peaks at 0.69 eV. Of that relaxation, 0.12 eV is the correction for the cell's size, mostly for the ions' polarisation beyond it. The motion and its forces are only those within the cell. By the forces that set off that motion, the phonons' mean energy is 15 meV, and so the Huang–Rhys factor is 31. That makes the band 0.20 eV wide at half its height in the cold, and 0.37 eV at 300 K. The two states' parabolas cross 0.25 eV up, which is the classical barrier to capture without light. Any error in HSE06's gap passes into these energies. Stiff modes rule the phonons' mean energy, so the Huang–Rhys factor is a lower bound. In our tests in GaN, this method's emission peaks were 0.15 to 0.9 eV too low.", "That near the valence-band top, and at so high a charge, (+2/+1) may not lie in the gap at all, given the error of the correction for the cell's size.", "At a charge of +4 and +3, where it isn't stable, the last carriers may be the band's own, which only so small a cell holds near the defect. The size correction reaches 2.6 eV, so the energy at a charge of +4 and +3 is less sure. The level (+2/+1) lies inside r²SCAN's own valence band, and would leave the gap if it moved with that edge to HSE06's. The charge +1 is stable by only 0.11 eV, which is within this method's error, so it may not be stable at all. Each charge's spin was chosen at a k-point that splits degenerate levels, and in PBEsol unless another came close there, so a higher one may be the true one. Only its likeliest places were calculated, so a lower one may have been missed. Only the nearest neighbours are listed, so longer bonds may be left out.", "The remaining notes are on the crystal's structure and ground state.", "Learned potentials relaxed some other structures of this formula and put them higher, and DFT didn't calculate them, so one may still be lower."], "on_the_method": {"known_error": "This sort of defect wasn't checked systematically, but donors' levels deeper than 0.1 eV were 0.4 eV from measured ones on average, and anion vacancies' 0.6 eV; formation energies were 0.5 eV off for Schottky and Frenkel pairs, nearly all in halides, and a like calculation of neutral oxygen vacancies was 0.8 eV off."}}, "run_times": {"this_property": ["Our DFT code, r²SCAN single point, 2 runs (5 atoms): 5 s (75 k-points) and 7 s (243 k-points) on 4 vCPUs (Intel Xeon).", "Our DFT code, r²SCAN single point with band energies, 3 runs (5 atoms): from 9 s (75 k-points, bands at 3 k-points) to 16 s (75 k-points, bands at 54 k-points) on 4 vCPUs (Intel Xeon), summing to 36 s.", "Our DFT code, HSE06 single point (5 atoms, 147 k-points): 51 s on 16 vCPUs (Intel Xeon).", "Our DFT code, r²SCAN DFPT Γ-point phonons, permittivity and Born charges with their ground state (5 atoms, 147 k-points, 588-point k-mesh for the density and further k-points of its own for the field's response): 61 s on 16 vCPUs (Intel Xeon).", "pydefect, finite-size charge corrections, 27 runs: 1 to 3 s each on 4 vCPUs (AMD EPYC), summing to 65 s.", "Its runs, timed or not, include those on the perfect crystal, and any on an element, but not those behind its hull of competing phases."]}}